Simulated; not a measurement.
{"formula": "RbCaF3", "space_group": "Pm-3m", "property": "electric field gradients and quadrupole couplings", "method": {"name": "r²SCAN", "program": "dft", "known_error": "In our tests on 74 crystals, 83 quadrupole couplings of various elements lay typically 10% from the measured ones, and within 25% four times in five, though small ones can be far off."}, "notes": ["The gradients are for atoms at rest. Vzz is the tensor's principal value of largest size.", "The remaining notes are on the crystal's structure and ground state.", "The gap of a halide in r²SCAN is typically 25 to 35% too narrow, by our tests."], "structure": {"cell": {"a": 4.45}, "sites": [["Rb", "1a", 0, 0, 0], ["Ca", "1b", 0.5, 0.5, 0.5], ["F", "3c", 0, 0.5, 0.5]], "relaxed_in": "r²SCAN", "starting_structure": "a measured one from the Crystallography Open Database"}, "values": {"sites": {"Rb": {"Vzz_1e21_V_per_m2": 0.0}, "Ca": {"Vzz_1e21_V_per_m2": 0.0}, "F": {"Vzz_1e21_V_per_m2": 0.28, "asymmetry": 0.0, "Vzz_axis": "along ⟨100⟩ (towards a neighbouring Ca)"}}}, "ground_state": {"method": "r²SCAN", "program": "dft", "energy_above_hull_meV_per_atom": 0, "magnetic_order": "none"}, "notes_on_the_results": {"notes": ["Among the atoms of F, Vzz lies along 3 different directions.", "By Löwdin's projections, F's p orbital along the axis of Vzz holds 1.88 electrons, and the two across it 1.92 each on average. These counts move charge from anions to cations, so they compare only between sites with like neighbours, and to about 0.03 electron. In our tests an imbalance of under 0.2 electron followed the gradient poorly."]}, "run_times": {"this_property": ["r²SCAN single point with electric field gradients (5 atoms, 500 k-points): 3 s on 4 vCPUs (AMD EPYC).", "r²SCAN single point (5 atoms, 500 k-points): 4 s on 4 vCPUs (AMD EPYC).", "Together these used 28 vCPU-seconds."]}}